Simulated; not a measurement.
{"formula": "SiC", "crystal": "3C-SiC", "space_group": "F-43m", "property": "how much a point defect lowers the lattice thermal conductivity", "of": {"defect": "Fe on Si's site", "site": "4a (0, 0, 0)", "charge": 0, "unpaired_electrons": 0, "guest's_distance_from_that_site_in_r²SCAN_Å": 0.0, "masses_amu": {"Fe": 55.8, "Si": 28.1}, "1e20_per_cm3_as_percent_of_the_atoms": 0.1}, "series": ["Defects on Si's site in 3C-SiC, at a charge of 0, as scatterers of heat", "Fe on Si's site in 3C-SiC, at each charge, as a scatterer of heat", "Fe on Si's site in different crystals, at a charge of 0, as a scatterer of heat"], "method": {"programs": "VASP 6.6.1 for the forces, phono3py 4.13 for three-phonon scattering and the Boltzmann equation, FourPhonon 1.3 for four-phonon scattering, and our own scripts for the sum over the three lowest branches, isotope scattering (by Tamura's formula), relaxations, force constants and T-matrix", "steps": ["The defect's spin and starting structure were taken from a separate search of ours in VASP, among several structures. By that search's energies in r²SCAN, set against HSE06's band edges, this is its stable charge for Fermi levels from 1.01 to 1.54 eV above the valence-band top, in a gap of 2.23 eV.", "It was relaxed in r²SCAN in supercells of 64 and 216 sites, and from r²SCAN's structure in HSE06 and in PBEsol in 64, each at that method's own lattice constants. Since one k-point can distort a defect in the small supercell, r²SCAN relaxed it there with 4 symmetric ones, and the force that one alone then leaves was taken out of the other two methods' relaxations. Its distances and stretching constants are given for the large supercell in r²SCAN, and for the small one in the other two.", "In each of those, force constants were calculated for the guest and its first neighbours, and for any far-moved or spin-bearing atoms and their neighbours, by moves of ±0.02 Å, with symmetry used for equivalent atoms. In r²SCAN's small supercell that was done for the nearest 17 atoms, out to about the second neighbours, and every method takes the outer ones' part from there. HSE06 and PBEsol take the change from the small supercell to the large one from r²SCAN. Further out, to about 8 Å, the change in the force constants comes from the defect's strain and the pure crystal's third-order constants.", "Each phonon's rate of scattering is the T-matrix's, which holds to all orders for one defect in an endless crystal (after Mingo and others, 2010). It's averaged over the defect's orientations, multiplied by the concentration, and added to the phonon's other rates. A rate that is given for a frequency is a weighted mean over the phonons within about 12% of it, each scaled to it as the fourth power (or within about 20% and as the square, for the pure crystal's). So near a sharp resonance it can be far from the rate at that very frequency. Mass and bonds interfere, so their separate parts don't add up to the whole. A resonance here is a frequency at which one scattering channel's phase shift rises through an odd multiple of π/2, where that channel scatters as strongly as it can. It may be sharp or very broad, and is counted only if the shift goes on by at least 0.1π before it falls back. The shifts are found with the crystal's spectrum smoothed over about 0.2% of its highest frequency, so a resonance that needs a sharper feature of that spectrum, such as a flat band's edge, isn't counted. In 200 tests on coarser grids of frequencies and wavevectors, 96% gave the same result within 3%. In the others the lowest resonance moved by up to 60%, or was found on only one grid.", "The pure crystal was relaxed in each method, at 0 K and with no thermal expansion. HSE06's was relaxed in r²SCAN with the hybrid's change in the forces and stress added, as found in a supercell of 64 atoms.", "Its harmonic force constants come from moving each atom by ±0.02 Å, in r²SCAN in a supercell of 216 atoms. HSE06's and PBEsol's are those, plus the method's own difference from r²SCAN in 64 atoms. Each supercell has one k-point, away from Γ, and a cutoff of 420 eV. The dipoles' long-range part has VASP's Born charges in PBEsol, and the electronic permittivity in r²SCAN from our DFT code. It's multiplied by 1.02 in HSE06 and 0.92 in PBEsol, as fitted to their distant force constants.", "Its third- and fourth-order constants were fitted to the forces in small, randomly shaken supercells, in r²SCAN and in PBEsol. HSE06 has no fit of its own. It takes r²SCAN's, with the third order multiplied by 1.02, the ratio of the two methods' cubic forces in one shaken supercell.", "The conductivity is the lattice's alone, with three-phonon, four-phonon and natural isotope scattering, and is a mean over directions unless one is named. Relaxation times were summed over a mesh of 29,791 wavevectors, except in the three lowest branches, which our own script summed over 6,000 distinct ones that crowd towards Γ. There the three- and four-phonon rates are interpolated, with the three-phonon ones near Γ calculated on meshes two and four times as fine. For longer waves than were calculated, both are taken to fall as the square of the frequency. What the full solution of the Boltzmann equation adds to the relaxation times' result was taken from a mesh of 9,261 wavevectors, and the tunnelling between branches was added."], "known_error": "This method missed our pass mark against measurements at 300 K. For 11 impurities that give few free carriers, r²SCAN's added thermal resistivity is typically off by a factor of 1.6, either way, where the mark was 1.5. The worst three are off by 2.5 to 3, and the conductivity itself typically by 22%. Of 21 pairs of their samples that differ clearly, 15 are in the right order. A twelfth impurity gave no result. The change in the force constants is cut off beyond the nearest atoms, in every method alike. Against r²SCAN's own forces for a frozen sound wave, on ten dopants, that put the bonds' part of the scattering off by about 10% in the middle of the acoustic band, and by a typical factor of 1.5 (2.7 at worst) at the lowest frequencies tested, either way. Against published calculations of 12 defects, r²SCAN's added resistivity is within 40% for nine. For three shallow dopants it's about two to four times smaller than theirs, which we haven't explained."}, "results": {"r²SCAN": {"mean_conductivity_at_300_K_W_per_m_K": {"pure": 477, "1e17 per cm³": 476, "1e18 per cm³": 468, "1e19 per cm³": 414, "1e20 per cm³": 265, "1e21 per cm³": 121}, "defects_per_cm3_that_lower_it_by": {"a tenth": 6.8e+18, "half": 1.4e+20}, "with_1e20_defects_per_cm3": {"fall_at_300_K_percent": 44, "added_thermal_resistivity_at_300_K_m_K_per_kW": 1.7, "conductivity_at_300_K_with_part_of_the_scattering_W_per_m_K": {"the change of mass alone": 297, "the change of the bonds alone": 389}, "other_conductivities_W_per_m_K": {"at 200 K": {"pure": 921, "with_defects": 427}, "at 400 K": {"pure": 317, "with_defects": 197}, "at 600 K": {"pure": 190, "with_defects": 134}, "with boundaries that limit free paths to 20 nm, at 300 K": {"pure": 37.9, "with_defects": 30.9}, "with boundaries that limit free paths to 100 nm, at 300 K": {"pure": 115, "with_defects": 70.7}, "with boundaries that limit free paths to 1000 nm, at 300 K": {"pure": 282, "with_defects": 136}}, "below_which_half_of_the_heat_is_carried_by_relaxation_times_at_300_K": {"frequency_THz": {"pure": 5.7}, "free_path_nm": {"pure": 470}}, "mean_scattering_rates_of_phonons_at_300_K_per_ns": {"2 THz": {"by_the_defects": 0.1, "by_their_mass_alone": 0.07, "by_their_bonds_alone": 0.032, "in_the_pure_crystal": 1.9}, "3 THz": {"by_the_defects": 0.62, "by_their_mass_alone": 0.42, "by_their_bonds_alone": 0.17, "in_the_pure_crystal": 9.2}, "4 THz": {"by_the_defects": 2.7, "by_their_mass_alone": 1.7, "by_their_bonds_alone": 0.58, "in_the_pure_crystal": 8.1}, "6 THz": {"by_the_defects": 55, "by_their_mass_alone": 21, "by_their_bonds_alone": 3.1, "in_the_pure_crystal": 25}, "8 THz": {"by_the_defects": 130, "by_their_mass_alone": 100, "by_their_bonds_alone": 16, "in_the_pure_crystal": 28}, "12 THz": {"by_the_defects": 61, "by_their_mass_alone": 41, "by_their_bonds_alone": 29, "in_the_pure_crystal": 100}}}, "lowest_resonance": {"frequency_THz": 7.4}, "the_guest's_neighbours": [{"to": "4 C", "distance_Å": 1.9, "stretching_constant_eV_per_Å2": 9.5}], "Si's_neighbours_in_the_pure_crystal": [{"to": "4 C", "distance_Å": 1.89, "stretching_constant_eV_per_Å2": 10.0}], "principal_stiffnesses_against_moving_that_atom_alone_eV_per_Å2": {"Fe": [23.1, 23.1, 23.1], "Si in the pure crystal": [26.3, 26.3, 26.3]}}, "HSE06": {"mean_conductivity_at_300_K_W_per_m_K": {"pure": 517, "1e17 per cm³": 516, "1e18 per cm³": 508, "1e19 per cm³": 449, "1e20 per cm³": 283, "1e21 per cm³": 126}, "defects_per_cm3_that_lower_it_by": {"a tenth": 6.9e+18, "half": 1.3e+20}, "with_1e20_defects_per_cm3": {"fall_at_300_K_percent": 45, "added_thermal_resistivity_at_300_K_m_K_per_kW": 1.6, "conductivity_at_300_K_with_part_of_the_scattering_W_per_m_K": {"the change of mass alone": 316, "the change of the bonds alone": 425}, "other_conductivities_W_per_m_K": {"at 200 K": {"pure": 986, "with_defects": 448}, "at 400 K": {"pure": 344, "with_defects": 211}, "at 600 K": {"pure": 207, "with_defects": 144}, "with boundaries that limit free paths to 20 nm, at 300 K": {"pure": 39.1, "with_defects": 32.0}, "with boundaries that limit free paths to 100 nm, at 300 K": {"pure": 121, "with_defects": 75.0}, "with boundaries that limit free paths to 1000 nm, at 300 K": {"pure": 305, "with_defects": 147}}, "below_which_half_of_the_heat_is_carried_by_relaxation_times_at_300_K": {"frequency_THz": {"pure": 5.8}, "free_path_nm": {"pure": 510}}, "mean_scattering_rates_of_phonons_at_300_K_per_ns": {"2 THz": {"by_the_defects": 0.1, "by_their_mass_alone": 0.07, "by_their_bonds_alone": 0.032, "in_the_pure_crystal": 1.9}, "3 THz": {"by_the_defects": 0.62, "by_their_mass_alone": 0.42, "by_their_bonds_alone": 0.17, "in_the_pure_crystal": 8.5}, "4 THz": {"by_the_defects": 2.6, "by_their_mass_alone": 1.7, "by_their_bonds_alone": 0.57, "in_the_pure_crystal": 7.4}, "6 THz": {"by_the_defects": 50, "by_their_mass_alone": 21, "by_their_bonds_alone": 2.8, "in_the_pure_crystal": 22}, "8 THz": {"by_the_defects": 130, "by_their_mass_alone": 96, "by_their_bonds_alone": 15, "in_the_pure_crystal": 28}, "12 THz": {"by_the_defects": 57, "by_their_mass_alone": 41, "by_their_bonds_alone": 23, "in_the_pure_crystal": 91}}}, "lowest_resonance": "none up to 13 THz, below which over 90% of the pure crystal's heat is carried", "the_guest's_neighbours": [{"to": "4 C", "distance_Å": 1.89, "stretching_constant_eV_per_Å2": 10.3}], "Si's_neighbours_in_the_pure_crystal": [{"to": "4 C", "distance_Å": 1.88, "stretching_constant_eV_per_Å2": 10.5}], "principal_stiffnesses_against_moving_that_atom_alone_eV_per_Å2": {"Fe": [24.5, 24.5, 24.5], "Si in the pure crystal": [27.0, 27.0, 27.0]}}, "PBEsol": {"mean_conductivity_at_300_K_W_per_m_K": {"pure": 463, "1e17 per cm³": 462, "1e18 per cm³": 454, "1e19 per cm³": 400, "1e20 per cm³": 248, "1e21 per cm³": 109}, "defects_per_cm3_that_lower_it_by": {"a tenth": 6.8e+18, "half": 1.2e+20}, "with_1e20_defects_per_cm3": {"fall_at_300_K_percent": 46, "added_thermal_resistivity_at_300_K_m_K_per_kW": 1.9, "conductivity_at_300_K_with_part_of_the_scattering_W_per_m_K": {"the change of mass alone": 288, "the change of the bonds alone": 355}, "other_conductivities_W_per_m_K": {"at 200 K": {"pure": 892, "with_defects": 395}, "at 400 K": {"pure": 306, "with_defects": 185}, "at 600 K": {"pure": 182, "with_defects": 126}, "with boundaries that limit free paths to 20 nm, at 300 K": {"pure": 37.5, "with_defects": 30.1}, "with boundaries that limit free paths to 100 nm, at 300 K": {"pure": 113, "with_defects": 68.5}, "with boundaries that limit free paths to 1000 nm, at 300 K": {"pure": 279, "with_defects": 132}}, "below_which_half_of_the_heat_is_carried_by_relaxation_times_at_300_K": {"frequency_THz": {"pure": 5.5}, "free_path_nm": {"pure": 510}}, "mean_scattering_rates_of_phonons_at_300_K_per_ns": {"2 THz": {"by_the_defects": 0.13, "by_their_mass_alone": 0.081, "by_their_bonds_alone": 0.044, "in_the_pure_crystal": 2.6}, "3 THz": {"by_the_defects": 0.79, "by_their_mass_alone": 0.5, "by_their_bonds_alone": 0.25, "in_the_pure_crystal": 8.7}, "4 THz": {"by_the_defects": 3.6, "by_their_mass_alone": 2.1, "by_their_bonds_alone": 0.88, "in_the_pure_crystal": 7.2}, "6 THz": {"by_the_defects": 100, "by_their_mass_alone": 30, "by_their_bonds_alone": 4.9, "in_the_pure_crystal": 25}, "8 THz": {"by_the_defects": 110, "by_their_mass_alone": 83, "by_their_bonds_alone": 32, "in_the_pure_crystal": 32}, "12 THz": {"by_the_defects": 70, "by_their_mass_alone": 37, "by_their_bonds_alone": 39, "in_the_pure_crystal": 100}}}, "lowest_resonance": {"frequency_THz": 6.9}, "the_guest's_neighbours": [{"to": "4 C", "distance_Å": 1.88, "stretching_constant_eV_per_Å2": 9.5}], "Si's_neighbours_in_the_pure_crystal": [{"to": "4 C", "distance_Å": 1.89, "stretching_constant_eV_per_Å2": 10.1}], "principal_stiffnesses_against_moving_that_atom_alone_eV_per_Å2": {"Fe": [21.7, 21.7, 21.7], "Si in the pure crystal": [25.2, 25.2, 25.2]}}}, "agreement": "At 300 K, 1e20 of these defects per cm³ lower the mean conductivity by 44% in r²SCAN, 45% in HSE06 and 46% in PBEsol. So the methods agree closely on the added resistivity, whose largest value is 1.17 times the smallest. Beside that of the Si that it replaces, the guest's mean stiffness is 12% lower in r²SCAN, 9% lower in HSE06 and 14% lower in PBEsol. In every method the change of mass alone scatters more than that of the bonds. The lowest resonance is at 7.4 THz in r²SCAN and 6.9 THz in PBEsol, but HSE06 has none in the range that was searched.", "structure": {"host": {"cell_in_Å": {"r²SCAN": {"a": 4.354}, "HSE06": {"a": 4.344}, "PBEsol": {"a": 4.358}}, "sites_in_r²SCAN": [["Si", "4a", 0.0, 0.0, 0.0], ["C", "4c", 0.25, 0.25, 0.25]], "starting_structure": "a measured one from the Crystallography Open Database"}, "the_guest's_place_in_r²SCAN_as_fractions_of_the_cell": [0.0, 0.0, 0.0], "nearby_atoms_in_r²SCAN_in_Å_from_the_guest_with_x_along_a_and_y_in_the_plane_of_a_and_b": [["Fe", 0.0, 0.0, 0.0], ["C", 1.1, 1.1, 1.1], ["C", -1.1, -1.1, 1.1], ["C", -1.1, 1.1, -1.1], ["C", 1.1, -1.1, -1.1], ["Si", 2.18, 2.18, -0.01], ["Si", -2.18, -2.18, -0.01], ["Si", -2.18, -0.01, -2.18], ["Si", 0.01, 2.18, -2.18], ["Si", 2.18, -0.01, 2.18], ["Si", 0.01, -2.18, 2.18], ["Si", 2.18, -2.18, 0.01], ["Si", -0.01, -2.18, -2.18], ["Si", 2.18, 0.01, -2.18], ["Si", -2.18, 2.18, 0.01], ["Si", -2.18, 0.01, 2.18], ["Si", -0.01, 2.18, 2.18]]}, "notes": {"on all the methods": ["These values are for this defect alone, spread at random, with no clusters or precipitates. The higher concentrations may be far more than the crystal can dissolve.", "Spin–orbit coupling is left out.", "In r²SCAN, the added resistivity at 1e20 per cm³ changes by 4.1% without the finest mesh of wavevectors, by relaxation times, and by under 0.1% if the second neighbours' own force constants come from the strain alone.", "In the small supercell, one k-point leaves a force of up to 0.15 eV/Å in r²SCAN on the structure that was relaxed with several. So the defect feels its periodic images strongly there, and the other methods' differences from r²SCAN are less sure.", "The pure crystal's own force constants and scattering rates were calculated once beforehand, in 93 core-hours, which the runs below leave out."], "on PBEsol": ["Left free, it lost some of the symmetry of r²SCAN's structure in the small supercell, but gained under 1 meV by that. The single k-point lacks that symmetry too and is the likely cause, so it was relaxed again with the symmetry held, and that is the structure used."]}, "run_times": ["r²SCAN relaxation in VASP, 2 runs (64 to 216 atoms): 171 to 489 s each on 32 vCPUs (AMD EPYC).", "r²SCAN relaxation in VASP (64 atoms): 46 s on 16 vCPUs (AMD EPYC).", "r²SCAN force constants in VASP (64 atoms): 380 s on 16 vCPUs (Intel Xeon).", "the change in the force constants, and the supercell's stability, 4 runs: 2 s each on 4 vCPUs (AMD EPYC).", "r²SCAN force constants in VASP, 2 runs (216 atoms): 1,173 to 2,267 s each on 32 vCPUs (AMD EPYC, Intel Xeon).", "the T-matrix, and the Boltzmann equation in phono3py, 3 runs: 292 to 415 s each on 16 vCPUs (AMD EPYC, Intel Xeon).", "the scattering's phase shifts, for any resonances, 3 runs: 70 to 82 s each on 16 vCPUs (Intel Xeon).", "HSE06 relaxation in VASP (64 atoms): 724 s on 16 vCPUs (AMD EPYC).", "HSE06 force constants in VASP (64 atoms): 1,585 s on 16 vCPUs (AMD EPYC).", "PBEsol relaxation in VASP, 2 runs (64 atoms): 62 to 91 s each on 16 vCPUs (AMD EPYC).", "PBEsol force constants in VASP (64 atoms): 199 s on 16 vCPUs (AMD EPYC)."]}